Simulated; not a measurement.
{"material": "amorphous SiO₂/largely crystalline HfO₂ with an oxide layer of 75% Gd and 25% Ra", "family": "dipole layers between amorphous silica and largely crystalline hafnia", "design": {"dopant": "Gd", "codopant": "Ra", "share": 25}, "added_cations_1e14_per_cm2": {"Gd": 5.44, "Ra": 1.81}, "method": "Learned potentials made this structure. NEP89 quenched the two films, and PET-MAD relaxed them, and then, with every mass set to 25 u, melted the middle of the stack at 5000 K, held it at 3200 K for 4.5 ps, cooled it to 1400 K in 9 ps and then to 100 K, and relaxed it. r²SCAN in VASP at 420 eV (PAW, Γ point, dipole correction) then relaxed it for up to 12 steps, towards 0.12 eV/Å. Atoms tagged 0 stayed where the potentials put them, and those tagged 2 moved as one body. A threshold shift is the vacuum step of a blank, which is the same stack with a layer of HfO₂, less this stack's. The learned potential is poor for open 4f shells, so it melted Y in place of Gd, and only the DFT relaxation tells the two apart. There Gd is trivalent, with its 4f electrons held in the core, so their levels are left out of the gap. Our DFT code has no PAW file of Eu, Gd or Yb with 4f in the core, so VASP calculated these cells. The undoped ones are our DFT code's.", "check_against_measurements": "This method missed its check: for six elements, differences between mean shifts were 0.32 V off, where 0.25 was allowed and predicting no change gives 0.44. That supports a large change's direction, and not its size. The other quantities are unchecked. Measured with Gd alone, in other stacks: about −0.35 V from a cap of unknown dose, though +0.11 V without the gate's silicon overlayer (Caraveo-Frescas et al., Applied Physics Letters, 2012). No measured shift was compared for Ra.", "limits": "There is no silicon channel, gate metal or fixed charge, and the layer was put at the interface by hand. The potentials have no explicit long-range electrostatics. PET-MAD's energies favour large dipoles more than r²SCAN's do, so it probably exaggerates differences between layers. The slab's free faces can set its gap. The melt's height is fixed by an assumed volume for each oxide, which the added thickness mostly repeats.", "note": "This is one small glass. Its step scatters from glass to glass by 0.6 to 1.2 V, depending on the layer, so only the mean of many is a prediction. A state's shares are of its weight inside VASP's PAW spheres, and another division would give other shares.", "zero_of_the_shifts": "The blank only adds HfO₂ to HfO₂, which should shift nothing, yet its vacuum step lies 0.26 ± 0.05 V from that of the stack with no layer, for an unknown cause. So the zero of these shifts is unsure by about that much, and those from the blank were mostly more negative than the measured ones.", "threshold_shift_of_all_cells_V": {"mean": -0.665, "standard_error": 0.073, "cells": 128, "mean_from_the_stack_with_no_layer": -0.4}, "r2SCAN": {"vacuum_step_hafnia_less_silica_eV": -1.37, "slab_gap_eV": 4.311, "highest_filled_state_shares": {"O": 0.88, "Si": 0.01, "Hf": 0.02, "Gd": 0.09, "Ra": 0.0}, "lowest_empty_state_shares": {"O": 0.18, "Si": 0.0, "Hf": 0.79, "Gd": 0.03, "Ra": 0.0}, "threshold_shift_V": -0.332, "largest_force_left_eV_per_angstrom": 0.066, "dopants": {"Gd": {"effective_coordination_number": 5.23, "oxygen_bond_angstrom": 2.277, "share_of_its_oxygens_on_Si": 0.41, "share_of_its_oxygens_on_Hf": 0.55}, "Ra": {"effective_coordination_number": 5.87, "oxygen_bond_angstrom": 2.777, "share_of_its_oxygens_on_Si": 0.23, "share_of_its_oxygens_on_Hf": 0.77}}, "Si_O_Si_bridges": 44, "oxygens_on_one_Si": 8, "O_O_bonds": 0}, "structure_from_the_learned_potentials": {"cell_angstrom": [10.5, 10.5, 29.0], "elements": "O O O O O Si Si Si Si O Si Si O O O O O O O O Si Si O O Si Si O O O O Si O O Si Si O O Si O O Si Si Si Si O Si O O O O O O Si Si O O O Si O O O O O Si O O O O O Si O O Hf O Hf Hf Hf Hf O O O O O O O O O O O Hf O O O O O O O O O O O O O O Hf Hf Hf O O O O O Hf Hf Hf O O O O O Hf Hf Hf Hf Hf Hf O Hf O Hf Hf O O O O O Hf Hf O O Hf O O O O O Gd Gd O Gd Gd O Ra O O O O O O O Ra Gd Gd", "tags": "0110100111100100111001010110001111000011111110111000011100000000001110012211112111212112212221211212122112122121212112121221222211221111212221121111111111111111111", "positions_angstrom": [[1.5, 6.109, 8.385], [8.956, 0.667, 9.582], [0.331, 9.667, 12.005], [9.453, 1.032, 5.058], [9.729, 7.464, 12.54], [4.208, 8.184, 6.063], [9.647, 2.476, 5.853], [8.488, 7.135, 13.705], [9.872, 8.624, 11.289], [3.951, 9.499, 10.547], [7.356, 4.348, 9.385], [3.072, 6.487, 8.251], [7.533, 4.379, 7.754], [10.228, 4.825, 11.85], [8.498, 3.562, 5.439], [2.8, 2.696, 7.377], [2.239, 1.437, 9.675], [0.965, 3.627, 9.968], [5.442, 7.591, 11.34], [9.347, 2.106, 7.416], [7.524, 4.675, 6.168], [10.048, 4.363, 10.321], [7.769, 8.031, 7.496], [3.583, 3.251, 10.976], [6.704, 9.218, 7.526], [0.091, 6.808, 8.73], [7.286, 6.634, 12.75], [3.265, 4.152, 5.292], [8.193, 6.123, 5.783], [9.105, 8.671, 5.256], [2.038, 2.648, 10.734], [5.783, 2.526, 12.338], [8.359, 9.204, 11.067], [7.144, 1.97, 13.138], [9.963, 10.041, 5.569], [0.976, 9.902, 5.05], [5.645, 8.907, 6.341], [2.952, 1.328, 8.241], [6.317, 0.41, 10.462], [1.48, 2.206, 12.161], [6.337, 6.273, 11.503], [3.892, 7.873, 10.951], [7.915, 0.255, 10.775], [5.168, 3.561, 11.209], [9.744, 5.573, 9.287], [2.338, 2.895, 5.82], [8.159, 1.224, 12.059], [3.595, 6.823, 9.732], [7.129, 5.8, 10.143], [3.351, 7.867, 7.416], [0.69, 3.065, 5.688], [9.98, 10.101, 7.191], [4.397, 5.188, 5.931], [5.088, 10.225, 9.623], [5.836, 9.026, 8.858], [5.346, 5.026, 11.877], [5.934, 4.643, 5.728], [2.359, 10.478, 5.665], [3.961, 5.355, 7.499], [3.424, 9.337, 5.243], [2.252, 0.192, 7.297], [2.692, 1.472, 5.07], [4.458, 0.77, 8.505], [8.807, 7.499, 6.39], [10.143, 7.243, 7.253], [4.354, 6.725, 5.316], [0.01, 7.933, 9.933], [8.632, 3.566, 10.082], [6.024, 3.486, 9.823], [9.003, 0.622, 7.973], [7.481, 0.161, 7.543], [2.83, 7.556, 12.094], [3.986, 4.958, 23.522], [5.136, 3.207, 23.946], [7.216, 8.331, 19.376], [4.588, 2.807, 17.236], [2.387, 8.334, 16.109], [10.383, 9.885, 18.523], [10.385, 3.217, 23.95], [9.147, 0.868, 19.041], [3.609, 0.05, 19.406], [4.495, 0.953, 16.478], [2.693, 3.215, 23.897], [8.36, 4.5, 18.144], [5.456, 4.958, 22.132], [6.762, 3.317, 20.25], [4.503, 5.456, 18.888], [5.455, 8.46, 22.13], [10.382, 10.216, 23.945], [5.017, 10.267, 17.975], [7.94, 10.214, 23.896], [7.982, 8.464, 21.938], [5.456, 1.462, 22.127], [6.884, 6.552, 20.269], [2.691, 10.212, 23.893], [6.644, 10.14, 20.252], [3.341, 6.467, 16.264], [2.735, 1.467, 21.938], [1.258, 10.109, 20.241], [2.733, 8.466, 21.933], [0.044, 1.227, 14.557], [5.133, 10.21, 23.943], [5.13, 6.708, 23.945], [3.236, 3.302, 15.93], [4.829, 6.973, 17.503], [1.321, 10.217, 22.42], [2.194, 1.522, 19.67], [7.984, 4.963, 21.941], [10.381, 6.713, 23.946], [1.089, 1.2, 18.028], [7.939, 6.717, 23.896], [1.652, 8.62, 18.031], [6.574, 3.211, 22.42], [7.435, 1.442, 19.761], [1.324, 3.217, 22.422], [9.877, 10.035, 16.58], [2.158, 9.889, 14.986], [7.985, 1.466, 21.939], [1.543, 5.053, 18.204], [7.943, 3.214, 23.897], [2.734, 4.806, 19.68], [3.983, 8.46, 23.519], [9.234, 8.463, 23.524], [6.633, 4.906, 18.955], [6.57, 6.71, 22.421], [9.237, 4.963, 23.525], [2.689, 6.715, 23.889], [3.989, 1.46, 23.521], [1.952, 6.754, 20.258], [10.251, 1.704, 16.442], [6.572, 10.212, 22.42], [0.205, 8.466, 22.134], [6.0, 1.549, 18.385], [4.357, 8.785, 16.617], [1.109, 7.387, 14.884], [8.314, 1.844, 16.406], [9.237, 1.466, 23.525], [2.746, 8.613, 19.825], [0.207, 1.469, 22.134], [2.734, 4.96, 21.936], [1.319, 6.714, 22.417], [10.338, 3.633, 15.893], [6.005, 4.206, 17.019], [0.205, 4.964, 22.132], [6.853, 9.481, 17.655], [8.817, 5.945, 14.727], [8.102, 4.167, 15.896], [7.657, 10.299, 15.762], [8.041, 3.142, 13.812], [10.405, 3.192, 13.403], [1.773, 4.883, 15.976], [6.567, 0.895, 14.196], [3.546, 1.337, 13.902], [4.636, 8.232, 19.109], [9.159, 8.388, 19.1], [1.411, 3.28, 20.341], [6.758, 6.81, 17.805], [1.54, 4.566, 13.872], [3.517, 2.909, 18.946], [8.421, 8.626, 14.415], [9.906, 5.821, 19.564], [1.233, 6.358, 12.842], [0.158, 9.533, 14.141]]}, "structure_after_r2SCAN": {"cell_angstrom": [10.5, 10.5, 29.0], "elements": "O O O O O Si Si Si Si O Si Si O O O O O O O O Si Si O O Si Si O O O O Si O O Si Si O O Si O O Si Si Si Si O Si O O O O O O Si Si O O O Si O O O O O Si O O O O O Si O O Hf O Hf Hf Hf Hf O O O O O O O O O O O Hf O O O O O O O O O O O O O O Hf Hf Hf O O O O O Hf Hf Hf O O O O O Hf Hf Hf Hf Hf Hf O Hf O Hf Hf O O O O O Hf Hf O O Hf O O O O O Gd Gd O Gd Gd O Ra O O O O O O O Ra Gd Gd", "tags": "0110100111100100111001010110001111000011111110111000011100000000001110012211112111212112212221211212122112122121212112121221222211221111212221121111111111111111111", "positions_angstrom": [[1.5, 6.109, 8.385], [8.968, 0.635, 9.577], [0.284, 9.586, 11.978], [9.453, 1.032, 5.058], [9.658, 7.371, 12.482], [4.208, 8.184, 6.063], [9.647, 2.476, 5.853], [8.451, 7.021, 13.652], [9.818, 8.556, 11.267], [3.94, 9.494, 10.528], [7.282, 4.319, 9.361], [3.072, 6.487, 8.251], [7.533, 4.379, 7.754], [10.146, 4.746, 11.777], [8.498, 3.562, 5.439], [2.8, 2.696, 7.377], [2.201, 1.373, 9.647], [0.879, 3.534, 9.902], [5.436, 7.596, 11.337], [9.347, 2.106, 7.416], [7.524, 4.675, 6.168], [9.971, 4.288, 10.252], [7.769, 8.031, 7.496], [3.485, 3.231, 10.913], [6.704, 9.218, 7.526], [0.068, 6.754, 8.714], [7.212, 6.51, 12.75], [3.265, 4.152, 5.292], [8.193, 6.123, 5.783], [9.105, 8.671, 5.256], [1.959, 2.582, 10.693], [5.706, 2.511, 12.225], [8.316, 9.162, 11.032], [7.048, 1.941, 13.032], [9.963, 10.041, 5.569], [0.976, 9.902, 5.05], [5.645, 8.907, 6.341], [2.952, 1.328, 8.241], [6.317, 0.39, 10.435], [1.404, 2.087, 12.092], [6.275, 6.236, 11.475], [3.881, 7.879, 10.952], [7.91, 0.224, 10.752], [5.063, 3.551, 11.133], [9.718, 5.493, 9.202], [2.338, 2.895, 5.82], [8.145, 1.225, 12.009], [3.588, 6.822, 9.735], [7.083, 5.77, 10.125], [3.351, 7.867, 7.416], [0.69, 3.065, 5.688], [9.98, 10.101, 7.191], [4.397, 5.188, 5.931], [5.081, 10.212, 9.607], [5.828, 9.009, 8.848], [5.226, 5.023, 11.793], [5.934, 4.643, 5.728], [2.359, 10.478, 5.665], [3.961, 5.355, 7.499], [3.424, 9.337, 5.243], [2.252, 0.192, 7.297], [2.692, 1.472, 5.07], [4.458, 0.77, 8.505], [8.807, 7.499, 6.39], [10.143, 7.243, 7.253], [4.354, 6.725, 5.316], [-0.034, 7.844, 9.934], [8.541, 3.51, 10.042], [5.915, 3.492, 9.74], [9.003, 0.622, 7.973], [7.481, 0.161, 7.543], [2.839, 7.572, 12.112], [4.034, 4.722, 23.352], [5.184, 2.97, 23.776], [7.28, 8.098, 19.214], [4.649, 2.51, 17.081], [2.429, 8.096, 15.991], [10.402, 9.676, 18.367], [10.434, 2.98, 23.78], [9.172, 0.684, 18.869], [3.605, -0.193, 19.244], [4.711, 0.656, 16.283], [2.742, 2.978, 23.727], [8.308, 4.2, 18.111], [5.505, 4.722, 21.963], [6.731, 3.043, 20.136], [4.517, 5.262, 18.818], [5.504, 8.223, 21.96], [10.431, 9.979, 23.775], [5.027, 9.984, 17.852], [7.989, 9.978, 23.726], [8.031, 8.227, 21.769], [5.505, 1.225, 21.958], [6.923, 6.332, 20.131], [2.739, 9.975, 23.723], [6.709, 9.895, 20.108], [3.395, 6.224, 16.104], [2.783, 1.23, 21.768], [1.271, 9.887, 20.09], [2.782, 8.229, 21.763], [0.009, 1.079, 14.51], [5.181, 9.974, 23.773], [5.179, 6.472, 23.775], [3.279, 2.982, 15.798], [4.865, 6.689, 17.362], [1.37, 9.98, 22.25], [2.225, 1.292, 19.503], [8.032, 4.726, 21.771], [10.43, 6.476, 23.776], [1.104, 0.992, 17.888], [7.987, 6.48, 23.726], [1.656, 8.414, 17.879], [6.623, 2.974, 22.251], [7.455, 1.205, 19.61], [1.373, 2.98, 22.252], [9.826, 9.884, 16.47], [2.17, 9.683, 14.955], [8.034, 1.229, 21.77], [1.586, 4.829, 18.07], [7.991, 2.978, 23.728], [2.759, 4.573, 19.535], [4.032, 8.223, 23.349], [9.282, 8.227, 23.354], [6.613, 4.664, 18.914], [6.619, 6.474, 22.251], [9.285, 4.726, 23.355], [2.738, 6.479, 23.719], [4.037, 1.224, 23.351], [1.957, 6.516, 20.116], [10.184, 1.536, 16.382], [6.62, 9.975, 22.25], [0.254, 8.229, 21.964], [5.992, 1.281, 18.294], [4.392, 8.515, 16.498], [1.106, 7.194, 14.8], [8.247, 1.7, 16.283], [9.286, 1.229, 23.355], [2.739, 8.372, 19.661], [0.255, 1.233, 21.964], [2.783, 4.724, 21.766], [1.368, 6.478, 22.248], [10.309, 3.45, 15.806], [5.947, 4.019, 16.958], [0.253, 4.728, 21.962], [6.857, 9.228, 17.55], [8.835, 5.839, 14.658], [8.063, 4.065, 15.845], [7.502, 10.202, 15.624], [7.912, 3.103, 13.746], [10.321, 3.044, 13.336], [1.846, 4.614, 15.842], [6.457, 0.817, 14.018], [3.527, 1.086, 13.746], [4.597, 7.974, 18.95], [9.209, 8.187, 18.957], [1.464, 3.041, 20.194], [6.794, 6.565, 17.679], [1.516, 4.407, 13.722], [3.538, 2.669, 18.755], [8.349, 8.503, 14.352], [9.936, 5.594, 19.416], [1.215, 6.243, 12.737], [0.137, 9.38, 14.148]]}, "run_times": ["melt and quench of 2 cells with the learned potential PET-MAD, 64 runs (163 atoms): 2,218 to 5,334 s each on 4 vCPUs (AMD EPYC, Intel Xeon).", "r²SCAN relaxation in VASP, 128 runs (163 atoms): 1,166 to 4,806 s each on 16 vCPUs (AMD EPYC, Intel Xeon).", "HSE06 single point in VASP, 4 runs (163 atoms): 1,309 to 2,585 s each on 16 vCPUs (AMD EPYC, Intel Xeon)."]}